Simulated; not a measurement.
{"formula": "SrLaMgNbO6", "space_group": "I-4", "property": "Raman spectrum", "method": {"name": "harmonic modes at Γ, from force constants, Born charges and Raman tensors by perturbation theory in r²SCAN, with Placzek's formula for a powder's areas at 532 nm and 300 K, off resonance", "program": "The DFT code, with our own scripts for the modes, their symmetries and their areas", "known_error": "In our tests on 40 insulators, half of 110 measured Raman lines were met within 1.4%, and nine in ten within 7%; none of those crystals had an imaginary mode at Γ."}, "notes": ["Strongest means of largest area. Widths aren't calculated, and a narrow line may stand taller.", "A mode whose frequency is imaginary or zero has no Raman strength.", "Only a few kinds of bond are examined in naming a mode's motion, so it may also stretch others.", "An imaginary frequency means that in r²SCAN the crystal would distort along that vibration.", "Polar modes are given at their transverse frequencies, with only the Raman area that is scattered within about 15 cm⁻¹ of those. Their longitudinal and oblique waves scatter at other frequencies, and are left out of the lines, the total and the shares.", "A negative frequency is an imaginary one.", "Stability away from Γ wasn't calculated.", "The remaining notes are on the crystal's structure and ground state.", "In a wide-gap oxide of Ti, V, Nb, Ta, Mo or W, the gap in r²SCAN is typically 0 to 15% below the measured edge of absorption, by our tests."], "caution": "Some of these results are doubtful; see the notes after them.", "values": {"lines_allowed_by_symmetry": 19, "strongest_line_cm-1": null, "strongest_line_percent_of_area": null, "strongest_line_efficiency_1e-9_per_cm_per_sr": null, "total_efficiency_1e-9_per_cm_per_sr": null, "lines": [{"frequency_cm-1": -85, "symmetry": "E", "area_percent_of_strongest": null, "kinetic_energy_and_motion": "O 85%"}, {"frequency_cm-1": 128, "symmetry": "E", "area_percent_of_strongest": null, "kinetic_energy_and_motion": "O 46%, La 34%"}, {"frequency_cm-1": 139, "symmetry": "E", "area_percent_of_strongest": null, "kinetic_energy_and_motion": "Sr 68%, La 19%"}, {"frequency_cm-1": 143, "symmetry": "B", "area_percent_of_strongest": null, "kinetic_energy_and_motion": "La 53%, Sr 44%"}, {"frequency_cm-1": 171, "symmetry": "B", "area_percent_of_strongest": null, "kinetic_energy_and_motion": "Sr 36%, O 27%, Nb 19%"}, {"frequency_cm-1": 241, "symmetry": "E", "area_percent_of_strongest": null, "kinetic_energy_and_motion": "O 87%"}, {"frequency_cm-1": 254, "symmetry": "A", "area_percent_of_strongest": null, "kinetic_energy_and_motion": "O 100%"}, {"frequency_cm-1": 300, "symmetry": "E", "area_percent_of_strongest": null, "kinetic_energy_and_motion": "O 51%, Nb 36%"}, {"frequency_cm-1": 316, "symmetry": "B", "area_percent_of_strongest": null, "kinetic_energy_and_motion": "O 55%, Nb 39%"}, {"frequency_cm-1": 321, "symmetry": "A", "area_percent_of_strongest": null, "kinetic_energy_and_motion": "O 100%"}, {"frequency_cm-1": 369, "symmetry": "E", "area_percent_of_strongest": null, "kinetic_energy_and_motion": "Mg 79%, Nb 16%; stretches Mg–O"}, {"frequency_cm-1": 392, "symmetry": "B", "area_percent_of_strongest": null, "kinetic_energy_and_motion": "Mg 85%; stretches Mg–O"}, {"frequency_cm-1": 423, "symmetry": "E", "area_percent_of_strongest": null, "kinetic_energy_and_motion": "O 99%"}, {"frequency_cm-1": 430, "symmetry": "B", "area_percent_of_strongest": null, "kinetic_energy_and_motion": "O 100%"}, {"frequency_cm-1": 548, "symmetry": "B", "area_percent_of_strongest": null, "kinetic_energy_and_motion": "O 100%; stretches Nb–O and Mg–O"}, {"frequency_cm-1": 562, "symmetry": "A", "area_percent_of_strongest": null, "kinetic_energy_and_motion": "O 100%; stretches Nb–O and Mg–O"}, {"frequency_cm-1": 574, "symmetry": "E", "area_percent_of_strongest": null, "kinetic_energy_and_motion": "O 95%; stretches Nb–O"}, {"frequency_cm-1": 610, "symmetry": "B", "area_percent_of_strongest": null, "kinetic_energy_and_motion": "O 94%; stretches Nb–O and Mg–O"}, {"frequency_cm-1": 783, "symmetry": "A", "area_percent_of_strongest": null, "kinetic_energy_and_motion": "O 100%; stretches Nb–O and Mg–O"}], "optical_modes_by_where_symmetry_allows_them": {"Raman": "4A", "Raman and infrared": "7B + 8E"}, "mean_electronic_permittivity": 4.4}, "structure": {"cell": {"a": 5.595, "c": 8.054}, "sites": [["Sr", "2a", 0, 0, 0], ["La", "2b", 0, 0, 0.5], ["Mg", "2c", 0, 0.5, 0.25], ["Nb", "2d", 0, 0.5, 0.75], ["O", "4f", 0, 0.5, 0.5041], ["O", "8g", 0.1883, 0.1996, 0.7405]], "relaxed_in": "r²SCAN", "starting_structure": "a calculated one from the Alexandria database"}, "ground_state": {"method": "r²SCAN", "program": "dft", "energy_above_hull_meV_per_atom": 1, "magnetic_order": "none"}, "notes_on_the_results": {"notes": ["By the unsettled areas, the line of largest area above 50 cm⁻¹, at 783 cm⁻¹ and of symmetry A, has an efficiency of 181 × 10⁻⁹ per cm and steradian, and 25% of the area of all the transverse lines above 50 cm⁻¹. Together, they have 726 × 10⁻⁹ per cm and steradian.", "The line at 423 cm⁻¹ is 67% as strong as the strongest, so the calculation's error could make them change places.", "No strongest line or area counts as a value, since the structure is unstable as calculated.", "In the vibration at 783 cm⁻¹, with the largest move of an atom taken as 0.1 Å, the first-order changes of length include +0.08 to +0.10 Å for Nb–O (1.98 Å long) and −0.10 to −0.08 Å for Mg–O (2.05 to 2.07 Å long, and changing most at 2.05).", "For the three strongest lines by the unsettled areas, the sites with at least 15% of the kinetic energy are: O2 (59%) and O1 (41%) in the A line at 783 cm⁻¹; O2 (55%) and O1 (44%) in the E line at 423 cm⁻¹; Sr (68%) and La (19%) in the E line at 139 cm⁻¹. An element's sites are numbered in the structure's order."]}, "run_times": {"this_property": ["r²SCAN DFPT Γ-point phonons, permittivity and Born charges with their ground state (10 atoms, 4×4×4 k-mesh, further k-points of its own for the field's response): 21 s on 16 vCPUs (AMD EPYC).", "r²SCAN DFPT Raman tensors and χ⁽²⁾ with their ground state (10 atoms, 3×3×3 k-mesh, 4×4×4 k-mesh for the density and further k-points of its own for the field's response): 44 s on 16 vCPUs (AMD EPYC).", "Together these used 17 vCPU-minutes."]}}